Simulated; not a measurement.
{"what": "The least recoil energy that knocks O off a surface, as in sputtering and in the ion step of plasma atomic layer etching", "surface": "bare bixbyite In₂O₃(111)", "kick": "It's given to the O atom, 25° from the outward normal, towards one azimuth that was drawn at random from those with no atom straight ahead.", "series": "Other records change the material, its ending, the modifier, its coverage, the kicked atoms or the angle.", "method": "Born–Oppenheimer molecular dynamics in plane-wave PAW DFT, with r²SCAN in VASP, a cutoff of 400 eV and no dipole correction. It has Γ alone, Gaussian smearing of 0.08 eV, whose free energy it follows, and the PAW files In_d and O.", "search": "The kicked atoms are given one common velocity, and the rest start still, at 0 K. Velocity Verlet moves them on VASP's forces, with no thermostat and a time step that keeps each move under about 0.1 Å. As bonds stretch, the electrons are solved again from spin-polarised starts, and a lower state is taken. A trial near the threshold then goes back to about where that state became the lower. The energy that it still gains is added to the outward motion of the kicked atoms and their ligands. A trial ends once the leading atom has turned back, or has come clear, with whatever it carries, by 2.5 Å more than the covalent radii's sum and at least 4 Å, or by 0.8 Å less once it's over the whole slab and pulled by under 0.2 eV/Å. One that does neither in 1.6 ps or 700 steps, or that nears the slab's next image, counts as not leaving. One that is clear counts as leaving if it has energy to spare. That is its kinetic energy along the normal, less the binding that remains and the numerical drift of the total energy, of which a hot molecule, or one with atoms that weren't kicked, is charged only its rise's share. The binding comes from the slab and the fragment calculated apart, each neutral and as it stands. Kicks are tried until one that takes it off and one that doesn't lie within 6%. That assumes that a stronger kick never does less, which can fail where the atom runs into others or can take them with it. Where that seemed likely, a weaker kick was tried too.", "limits": "This is one site and one direction, and counts only the first flight. What leaves is taken to be neutral, and the electrons stay in their lowest state that was found. Their total spin is free to change, which a real flight may be too quick for, and would then cost more. There are no vibrations, which would spread the threshold, and no spin–orbit coupling, which would lower it for a heavy open-shell atom. It isn't the ion energy at which sputtering begins, since an ion passes on only part of its energy, and that has to be turned outwards.", "check_against_measurements": "Three thresholds in r²SCAN were checked against electron-beam damage. A threshold's largest part is the energy to free an atom, which was checked by 24 elements' cohesive energies, without zero-point or spin–orbit terms. In r²SCAN those are a mean of 0.36 eV (6%) off, and the differences between elements 0.51 eV (25%), of which 94% have the right sign. The three thresholds meet the marks that were set beforehand, and those differences miss theirs, of 20%. Neither check has a surface of this sort, so it's unchecked.", "slab": "In₄₈O₇₂, over 178 Å². The slab was cut from the bulk crystal, with 3 trilayers, of which the lowest is held. Its back is bare and relaxed. Its lattice is r²SCAN+rVV10's, from our DFT code. Its free atoms were relaxed in r²SCAN in VASP, to a largest force of 0.04 eV/Å.", "the_kicked_atoms": {"about": "In r²SCAN, before the kick. Bonds are judged by distance, up to 1.25 times the covalent radii's sum, but none is counted between a compound's cations, and only one for an H on a non-metal. Bader's charges scatter by about 0.1 e between like atoms.", "kicked_mass_Da": 16.0, "depth_of_the_O_under_the_highest_atom_Å": 0.0, "bonds_to_the_rest_Å": {"O–In": [2.11, 2.16, 2.16]}, "Bader_charges_e": {"the_kicked_O": -1.22, "mean_of_the_atoms_that_hold_it": {"In": 1.9}}, "the_slab's_gap_on_these_k_points_eV": 1.41}, "trials_in_r²SCAN": [{"kick_eV": 6.664, "outcome": "O comes clear, but would fall back", "after_fs": 104, "steps_calculated": 50, "highest_rise_Å": 2.82, "kinetic_energy_along_the_normal_eV": 0.05, "binding_that_remains_eV": 0.14, "spare_eV": -0.12, "gained_by_changes_of_spin_state_eV": 0.03, "drift_of_the_total_energy_%_of_the_kick": 0.3}, {"kick_eV": 7.03, "outcome": "O leaves", "after_fs": 75, "steps_calculated": 43, "highest_rise_Å": 2.89, "kinetic_energy_along_the_normal_eV": 0.34, "binding_that_remains_eV": 0.16, "spare_eV": 0.15, "gained_by_changes_of_spin_state_eV": 0.03, "drift_of_the_total_energy_%_of_the_kick": 0.4}, {"kick_eV": 7.509, "outcome": "O leaves", "after_fs": 59, "steps_calculated": 40, "highest_rise_Å": 2.82, "kinetic_energy_along_the_normal_eV": 0.73, "binding_that_remains_eV": 0.17, "spare_eV": 0.54, "gained_by_changes_of_spin_state_eV": 0.03, "drift_of_the_total_energy_%_of_the_kick": 0.2}, {"kick_eV": 9.545, "outcome": "O leaves", "after_fs": 39, "steps_calculated": 37, "highest_rise_Å": 2.73, "kinetic_energy_along_the_normal_eV": 2.48, "binding_that_remains_eV": 0.2, "spare_eV": 2.23, "gained_by_changes_of_spin_state_eV": 0.03, "drift_of_the_total_energy_%_of_the_kick": 0.4}], "the_slowest_flight_that_left": {"about": "In r²SCAN, after the kick of 7.03 eV. The rise, the kinetic energy and the pull are along the normal, for the centre of mass of the kicked atoms with any ligands that hung on them, less any that have broken away. Their moment is that within the PAW spheres, which hold only part of it.", "columns": ["fs", "rise_Å", "kinetic_energy_eV", "the_cell's_potential_energy_eV", "pull_back_eV_per_Å", "moment_μB"], "rows": [[7.05, 0.57, 4.61, 1.39, 3.64, 0.0], [14.23, 1.04, 2.67, 3.51, 4.25, 0.0], [25.15, 1.56, 1.4, 4.6, 1.8, 1.07], [38.99, 2.05, 0.73, 5.32, 0.97, 1.24], [58.45, 2.54, 0.43, 5.58, 0.29, 1.36]], "hardest_pull_eV_per_Å": 4.33, "at_a_rise_of_Å": 0.96, "as_O_comes_clear": {"angle_from_the_normal_deg": 50, "kinetic_energy_of_its_sideways_motion_eV": 0.49, "kinetic_energy_of_the_slab_eV": 0.73, "largest_move_of_an_atom_of_the_slab_Å": 0.43}}, "tests_of_the_method": {"The frozen removal energy in r²SCAN on a shifted 2×2 mesh": {"eV": 6.28, "difference_eV": 0.32, "difference_%": 5.3}}, "structure": {"about": "In Å, with atoms counted from 0.", "cell": [[14.324, 0.0, 0.0], [-7.162, 12.405, 0.0], [0.0, 0.0, 21.9]], "symbols": ["O", "O", "O", "O", "O", "O", "O", "O", "O", "O", "O", "O", "In", "In", "In", "In", "In", "In", "In", "In", "In", "In", "In", "In", "In", "In", "In", "In", "O", "O", "O", "O", "O", "O", "O", "O", "O", "O", "O", "O", "O", "O", "O", "O", "O", "O", "O", "O", "O", "O", "O", "O", "In", "In", "In", "In", "In", "In", "In", "In", "In", "In", "In", "In", "In", "In", "In", "In", "O", "O", "O", "O", "O", "O", "O", "O", "O", "O", "O", "O", "O", "O", "O", "O", "O", "O", "O", "O", "O", "O", "O", "O", "In", "In", "In", "In", "In", "In", "In", "In", "In", "In", "In", "In", "In", "In", "In", "In", "O", "O", "O", "O", "O", "O", "O", "O", "O", "O", "O", "O"], "positions": [[1.769, 9.211, 2.0], [-0.072, 6.263, 2.0], [-1.705, 9.331, 2.0], [3.417, 6.01, 2.369], [-3.668, 6.436, 2.37], [0.243, 12.359, 2.369], [1.933, 3.287, 2.508], [9.039, 9.083, 2.508], [10.505, 0.03, 2.508], [7.343, 6.12, 2.468], [8.788, 2.981, 2.468], [5.347, 3.3, 2.468], [3.259, 8.071, 2.965], [6.966, 1.944, 2.857], [-1.804, 5.543, 2.966], [5.36, 5.396, 2.857], [9.152, 5.06, 2.857], [-1.462, 11.191, 2.966], [7.268, 8.181, 3.105], [-0.003, 8.268, 2.784], [3.6, 2.203, 3.105], [10.611, 2.016, 3.104], [-3.327, 8.433, 3.094], [0.326, 2.225, 3.333], [1.802, 11.065, 3.093], [-5.4, 11.005, 3.333], [5.066, 11.575, 3.333], [1.517, 5.307, 3.093], [6.798, 10.41, 3.373], [12.776, 1.308, 3.37], [1.904, 0.682, 3.372], [5.116, 0.781, 3.595], [5.277, 7.579, 3.595], [11.084, 4.04, 3.595], [-3.326, 10.585, 3.854], [3.665, 9.989, 3.854], [-0.346, 4.232, 3.854], [-1.633, 7.364, 4.07], [0.03, 10.132, 4.069], [1.596, 7.308, 4.069], [8.806, 5.155, 4.974], [7.219, 2.193, 4.974], [5.448, 5.048, 4.974], [10.514, 1.82, 5.247], [3.475, 2.382, 5.247], [7.485, 8.197, 5.248], [1.976, 11.641, 5.391], [1.927, 4.866, 5.392], [-3.916, 8.295, 5.39], [0.304, 1.986, 5.48], [-5.601, 11.14, 5.48], [5.278, 11.677, 5.481], [10.524, 3.994, 5.772], [6.851, 10.215, 5.864], [5.353, 1.286, 5.773], [12.578, 1.355, 5.865], [2.041, 0.827, 5.864], [5.597, 7.117, 5.773], [-0.011, 4.135, 5.996], [7.155, 4.131, 5.997], [3.575, 10.33, 5.996], [-3.587, 10.336, 5.997], [3.785, 4.271, 6.233], [0.298, 10.454, 6.13], [8.965, 6.983, 6.232], [1.738, 6.913, 6.128], [-2.049, 7.437, 6.13], [8.724, 1.143, 6.231], [-0.311, 6.288, 6.523], [-1.568, 9.527, 6.522], [1.865, 8.992, 6.523], [5.175, 9.021, 6.604], [-1.941, 3.404, 6.605], [-3.248, 12.374, 6.602], [3.797, 6.446, 6.753], [10.844, 5.887, 6.753], [6.835, 0.065, 6.755], [5.51, 3.111, 7.029], [7.099, 6.068, 7.029], [8.863, 3.218, 7.028], [1.632, 0.904, 7.922], [7.125, 10.536, 7.922], [12.722, 0.96, 7.923], [-3.842, 10.097, 8.128], [3.502, 10.678, 8.128], [0.333, 4.03, 8.127], [9.202, 7.487, 8.407], [9.043, 0.688, 8.405], [3.233, 4.227, 8.408], [0.357, 10.262, 8.647], [1.545, 6.961, 8.647], [-1.907, 7.584, 8.645], [-3.835, 12.243, 8.91], [-0.326, 6.044, 8.67], [5.356, 9.602, 8.911], [-1.767, 9.663, 8.67], [2.087, 9.1, 8.67], [-1.526, 2.961, 8.91], [7.052, 0.079, 8.897], [14.322, 0.0, 9.228], [10.727, 6.068, 8.897], [3.704, 6.256, 8.896], [11.059, 0.19, 9.036], [7.353, 6.321, 9.144], [1.795, 2.73, 9.036], [8.958, 2.874, 9.143], [5.17, 3.207, 9.144], [8.624, 9.483, 9.036], [6.976, 2.142, 9.546], [5.528, 5.29, 9.546], [8.978, 4.97, 9.545], [-1.932, 4.981, 9.51], [-1.884, 11.585, 9.51], [3.812, 8.242, 9.51], [10.9, 2.254, 9.641], [3.662, 1.835, 9.642], [6.918, 8.313, 9.642], [5.387, 11.458, 10.011], [0.066, 2.008, 10.01], [-5.457, 11.343, 10.009]], "held_atoms": [0, 1, 2, 3, 4, 5, 6, 7, 8, 9, 10, 11, 12, 13, 14, 15, 16, 17, 18, 19, 20, 21, 22, 23, 24, 25, 26, 27, 28, 29, 30, 31, 32, 33, 34, 35, 36, 37, 38, 39], "kicked_atoms": [117], "direction_of_the_kick": [-0.003, -0.423, 0.906], "moves_of_over_0.2_Å_by_the_end_of_the_trial_at_7.03_eV": {"O 81": [-0.15, 0.06, 0.17], "O 84": [0.14, 0.01, 0.41], "O 117": [-0.16, -2.13, 2.9]}}, "run_times": ["r²SCAN relaxation in VASP (120 atoms): 1,227 s on 32 vCPUs (AMD EPYC).", "single point in VASP (r²SCAN), 8 runs (119 to 120 atoms): 359 to 698 s each on 32 vCPUs (AMD EPYC, Intel Xeon).", "single points of a free atom or molecule in VASP, in several spin states (r²SCAN) (1 atoms): 37 s on 16 vCPUs (AMD EPYC).", "a leg of a r²SCAN trajectory in VASP, 13 runs (120 atoms): 1,913 to 6,887 s each on 32 vCPUs (AMD EPYC, Intel Xeon).", "single points in VASP (r²SCAN, r²SCAN+rVV10, PBEsol, RPBE), 2 runs (119 to 120 atoms): 337 to 405 s each on 32 vCPUs (AMD EPYC).", "single points of a free atom or molecule in VASP, in several spin states (r²SCAN, r²SCAN+rVV10, PBEsol, RPBE) (1 atoms): 45 s on 16 vCPUs (AMD EPYC).", "r²SCAN single point in VASP, with Bader's charges by critic2 (120 atoms): 187 s on 32 vCPUs (AMD EPYC).", "single points in VASP (r²SCAN, HSE06), 2 runs (119 to 120 atoms): 1,295 to 1,973 s each on 32 vCPUs (AMD EPYC, Intel Xeon).", "single points of a free atom or molecule in VASP, in several spin states (r²SCAN, HSE06) (1 atoms): 55 s on 16 vCPUs (AMD EPYC)."]}